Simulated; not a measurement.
{"material": "perovskite SrTiO₃ with 1 Y for Ti and 1 interstitial H in 4 formula units, in the lowest arrangement found, stress-free", "wanted": "its permittivity, soft modes and gap, as a capacitor's dielectric", "series": ["perovskite SrTiO₃ with n times 1 Y for Ti and 1 interstitial H, in the lowest arrangement found, stress-free: the share changes", "perovskite SrTiO₃ with 1 M for Ti and 1 interstitial H in 4 formula units, in the lowest arrangement found, stress-free: M changes", "perovskite SrTiO₃ with 1 Y for Ti in 4 formula units, made neutral, in the lowest arrangement found, stress-free: what makes it neutral changes"], "method": "Plane-wave PAW DFT in VASP 6.6.1 (a patched build, r10), at 0 K and without spin, in a neutral periodic cell, Sr₄Ti₃YHO₁₂. It has a cutoff of 600 eV, mostly the GW potentials, a correction for Pulay stress, and 16 k-points, moved a quarter of a step off Γ. The learned potential PET-MAD relaxed all 6 distinct arrangements of the added and missing atoms. It then searched for distortions from 190 shaken starts, and PBEsol relaxed its lowest 6 minima and went on from the lowest. The arrangements had two searches, of which the second and longer favoured symmetric ones, and replaced the first only if PBEsol put it 3 meV per formula unit lower. Each functional relaxed the atoms and the lattice itself, and went on downhill wherever a vibration at Γ was unstable, alone or with a strain, whose stiffness was taken from the learned potential. So only distortions with this cell's period were tried. Force constants are by central differences: along all 60 directions in PBEsol, and along the soft and polar ones (14 in r²SCAN+rVV10 and 19 in the LDA) in the others, with PBEsol's between the rest. Optical permittivities and Born charges are by perturbation theory, which VASP doesn't have for meta-GGAs. So each permittivity that is labelled r²SCAN+rVV10 has that functional's structure and forces, but PBEsol's optical part and Born charges on that structure. For fields of 1 MV/cm, the atoms are relaxed at fixed strain under the field's forces on their zero-field Born charges, with the symmetry that the field leaves. Gaps are on a finer mesh through Γ. A hybrid's is for the r²SCAN+rVV10 structure, as PBEsol's gap there plus the hybrid's change from it on a coarse mesh. The dielectric-dependent hybrid is PBE0 with its share of exact exchange set to 1 over PBEsol's mean optical permittivity there.", "definitions": "Permittivities are relative and at fixed strain, for one domain with classical ions at 0 K, and have no part from moving walls, hopping defects or carriers. a, b and c are the conventional axes of the ideal perovskite structure, as this cell deforms them. Where it shears them, values along a, b and c are along the three perpendicular directions that lie nearest to them. A mean is a third of the trace. A numerical range is for every force constant being 0.1 eV/Å² stiffer or softer, and a permittivity is given as over a value where a direction that carries a dipole is too flat to resolve. The permittivity between two fields is the change in electric displacement over the change in field, each applied to the relaxed cell. An axis's soft mode is the lowest transverse vibration that gives at least a tenth of the ions' permittivity along it, or else the one that gives most. Where several give about a tenth, a slight change in the forces can change which that is. A negative frequency is an imaginary one. A polar distortion is one that allows a polarisation which the ions on their ideal sites wouldn't, and may be only a dopant's off-centring. Shifts are from the nearest ideal sites, less the anions' mean shift. Their polarisation has no part from the electrons, and includes that of the atoms that move around a dopant or vacancy, which isn't ferroelectricity. Space groups hold within 0.012 Å, and coordinations are Hoppe's effective ones. A cell's framework is the bonds of the cations on Ti's sites, up to 1.3 times each one's mean length. The cell counts as its phase while it keeps most of the ideal framework's bonds, gains few others, and keeps roughly its shape, so it may be tilted, distorted, or rebuilt around a dopant.", "known_errors": ["Against measurements, where the first method is judged by marks that were set beforehand. In these checks alone, a cell with any polar distortion counts as having a 1/ε of 0, since none of the measured crystals is ferroelectric.", "1/ε of titanates and KTaO₃ at room temperature, in r²SCAN+rVV10, PBEsol and the LDA: 5 values are off by a mean 46%, 61% and 32%, or with signs −43%, −61% and −12% (mark 20%). That misses. Scored again afterwards, with each polar cell's own permittivity: 5 values are off by a mean 36%, 42% and 32%, or with signs −33%, −41% and −12%.", "1/ε of rutile, titanates and BaZrO₃ under 50 K, in r²SCAN+rVV10, PBEsol and the LDA: 6 values are off by a mean 32%, 49% and 31%, or with signs −27%, −49% and −2.7% (mark 20%). That misses.", "1/ε between undoped oxides or their axes, in r²SCAN+rVV10, PBEsol and the LDA: 20 changes are off by 23%, 24% and 26% of their mean size (mark 50%); the sign is right in 20, 20 and 20 of 20 (mark 80%). That passes. Scored again afterwards, with each polar cell's own permittivity: 20 changes are off by 24%, 26% and 26% of their mean size; the sign is right in 20, 19 and 20 of 20.", "1/ε with doping or alloying, in rutile, perovskites and MgO, where Al in rutile has only a sign, in r²SCAN+rVV10, PBEsol and the LDA: 7 changes are off by 132%, 122% and 136% of their mean size (mark 50%); the sign is right in 8, 5 and 7 of 10 (mark 80%). That misses. Scored again afterwards, with each polar cell's own permittivity: 7 changes are off by 62%, 72% and 63% of their mean size; the sign is right in 8, 6 and 7 of 10.", "Whether a crystal, alloy or strained film is ferroelectric when cold, in r²SCAN+rVV10, PBEsol and the LDA: it's right in 17, 15 and 17 of 19 (mark 80%). That passes.", "SrTiO₃'s permittivity between ±1 MV/cm at room temperature, from a fit that is probably extrapolated, and which of two directions in rutile a field lowers more, in r²SCAN+rVV10, PBEsol and the LDA: 1 value is off by 39%, 54% and 17%, or with signs 39%, 54% and 17% (mark 30%); the sign is right in 1, 1 and 1 of 1 (mark 100%). That misses.", "Undoped oxides' soft modes at room temperature, in r²SCAN+rVV10, PBEsol and the LDA: 11 values are off by a mean 17%, 27% and 15%, or with signs −14%, −27% and −9% (mark 15%). That misses.", "Undoped oxides' lattice constants at room temperature, in r²SCAN+rVV10, PBEsol and the LDA: 12 values are off by a mean 0.2%, 0.3% and 1.2%, or with signs −0.2%, −0.3% and −1.2% (mark 0.5%). That passes.", "Undoped oxides' optical permittivity, which for the first method is PBEsol's on its structure, in r²SCAN+rVV10, PBEsol and the LDA: 7 values are off by a mean 15%, 16% and 15%, or with signs 15%, 16% and 15% (mark 10%). That misses.", "Undoped oxides' gaps, mostly optical ones, in HSE06, the dielectric-dependent hybrid, r²SCAN+rVV10, PBEsol and the LDA: 18 values are off by a mean 8%, 6%, 29%, 42% and 40%, or with signs −2.6%, 3.0%, −29%, −42% and −40% (mark 10%); 11 changes are off by 38%, 20%, 38%, 48% and 43% of their mean size (mark 50%); the sign is right in 10, 11, 10, 9 and 10 of 11 (mark 80%). That passes.", "Undoped SrTiO₃ is slightly ferroelectric here in r²SCAN+rVV10 and PBEsol, but not in the LDA, so a change that undoes this can raise its permittivity. The real crystal isn't polar even when cold, because of its ions' quantum motion, which is left out here.", "A ferroelectric cell's permittivity is that of one frozen domain. So a dopant or strain that makes it more polar can lower it here, and yet raise it at room temperature, by bringing the Curie point nearer. No such permittivity has a check against measurements.", "A finer k-mesh moved a soft mode's force constant by up to 0.1 eV/Å² in rutile, anatase and SrTiO₃, which is about 3% of a permittivity of 100, and 30% of one of 1,000. Equivalent axes can differ by as much. Four cases were repeated whole on finer meshes, which moved their gaps by under 1%.", "In the first 63 repeats in Quantum ESPRESSO, with other potentials, PBEsol's 1/ε differed by a median 3%. Soft crystals differed more: KTaO₃'s permittivity was about 330 here and 2,500 there, and BaO's 109 and 75.", "A doped cell is one arrangement, and not an average over them. So the arrangement, and the cell's shape, can decide the sign of a change, and of a trend with the share.", "The learned potential slightly favours polar forms. Of the first 135 cells that were searched again from another seed, two ended lower, by 1 and 4 meV per formula unit. "], "doubts": ["Some of these results are doubtful; see the notes after them."], "static_permittivity_along_a_b_c": {"r²SCAN+rVV10": [65.4, 76.6, 22.5], "PBEsol": [57.3, 79.8, 24.2], "LDA": [97.3, 73.4, 23.4]}, "mean_static_permittivity": {"r²SCAN+rVV10": 54.8, "PBEsol": 53.8, "LDA": 64.7}, "principal_static_permittivities": {"r²SCAN+rVV10": [22.5, 61.5, 80.5], "PBEsol": [24.2, 56.4, 80.8], "LDA": [23.3, 72.7, 98.1]}, "optical_permittivity_along_a_b_c": {"PBEsol on the r²SCAN+rVV10 structure": [4.89, 5.33, 4.89], "PBEsol": [4.88, 5.34, 4.89], "LDA": [4.99, 5.43, 4.98]}, "along b (the most polarisable axis in PBEsol)": {"static_permittivity's_numerical_range": {"r²SCAN+rVV10": [72.5, 83.0], "PBEsol": [75.3, 85.4], "LDA": [69.7, 78.0]}, "permittivity_between_fields_of_±1_MV_per_cm": {"r²SCAN+rVV10": 72.5, "PBEsol": 76.6, "LDA": 71.1}, "polarisation_gained_in_each_field_uC_per_cm2": {"r²SCAN+rVV10": [5.78, 6.89], "PBEsol": [5.91, 7.48], "LDA": [5.72, 6.7]}, "energy_stored_in_each_field_J_per_cm3": {"r²SCAN+rVV10": [2.74, 3.36], "PBEsol": [2.78, 3.75], "LDA": [2.74, 3.34]}}, "soft_mode_along_a_b_c_per_cm": {"r²SCAN+rVV10": [113, 93, 174], "PBEsol": [110, 90, 166], "LDA": [87, 95, 182]}, "its_share_of_the_ions'_permittivity": {"r²SCAN+rVV10": [0.3, 0.24, 0.15], "PBEsol": [0.39, 0.23, 0.17], "LDA": [0.23, 0.14, 0.21]}, "the_cell's_lowest_and_highest_optical_vibration_per_cm": {"PBEsol": [60, 2474]}, "gap_eV": {"r²SCAN+rVV10": 2.4, "PBEsol": 2.01, "LDA": 1.82, "HSE06": 3.55, "dielectric-dependent hybrid": 3.83}, "dielectric-dependent_hybrid's_share_of_exact_exchange": 0.199, "space_group": {"r²SCAN+rVV10": "P1, with a polar distortion", "PBEsol": "P1, with a polar distortion", "LDA": "P1, with a polar distortion"}, "a_b_c_A": {"r²SCAN+rVV10": [3.981, 3.901, 4.151], "PBEsol": [3.973, 3.893, 4.142], "LDA": [3.921, 3.86, 4.099]}, "angles_deg": {"r²SCAN+rVV10": [90.0, 89.8, 90.4], "PBEsol": [90.0, 89.8, 90.5], "LDA": [90.0, 89.8, 90.6]}, "volume_per_formula_unit_A3": {"r²SCAN+rVV10": 64.46, "PBEsol": 64.05, "LDA": 62.04}, "mean_polar_shift_of_Ti_along_a_b_c_A": {"r²SCAN+rVV10": [0.014, 0.003, -0.137], "PBEsol": [0.026, 0.006, -0.14], "LDA": [0.009, 0.004, -0.129]}, "polarisation_of_the_ions'_shifts_by_formal_charges_uC_per_cm2": {"r²SCAN+rVV10": 15.4, "PBEsol": 16.5, "LDA": 15.0}, "mean_angle_at_the_anions_that_join_octahedra_deg": {"r²SCAN+rVV10": 163.8, "PBEsol": 162.3, "LDA": 162.6}, "what_explains_them_in_r²SCAN+rVV10": {"by_element": {"Sr": {"mean_bond_A": 2.72, "shortest_bond_A": 2.525, "coordination": 9.8, "largest_shift_A": 0.33, "mean_PBEsol_born_charge_along_a_b_c_e": [2.54, 2.43, 2.59]}, "Ti": {"mean_bond_A": 1.932, "shortest_bond_A": 1.816, "coordination": 5.3, "largest_shift_A": 0.25, "mean_PBEsol_born_charge_along_a_b_c_e": [5.75, 6.54, 5.23]}, "Y": {"mean_bond_A": 2.218, "shortest_bond_A": 2.187, "coordination": 6.0, "largest_shift_A": 0.07, "mean_PBEsol_born_charge_along_a_b_c_e": [3.83, 4.81, 4.89]}, "O": {"largest_shift_A": 0.73, "mean_PBEsol_born_charge_along_a_b_c_e": [-2.63, -2.98, -2.6]}, "H": {"mean_bond_A": 1.005, "shortest_bond_A": 1.005, "coordination": 1.0, "largest_shift_A": 0.66, "mean_PBEsol_born_charge_along_a_b_c_e": [0.27, 1.62, 0.28]}}, "framework's_bonds": {"ideal": 24, "lost": 0, "new": 0}, "valence_edge": {"over_the_mean_potential_at_the_oxygen_cores_eV": 122.14, "elements'_shares": {"O": 0.94}}, "conduction_edge": {"over_the_mean_potential_at_the_oxygen_cores_eV": 124.54, "elements'_shares": {"Ti": 0.93, "O": 0.05}}}, "changes": {"from": "perovskite SrTiO₃, stress-free", "1000 over the mean static permittivity": {"r²SCAN+rVV10": 16.7, "PBEsol": 15.5, "LDA": 14.0, "methods_agree_on_the_sign": "yes"}, "the permittivity between fields of ±1 MV/cm along the most polarisable axis": {"r²SCAN+rVV10": -166.5, "PBEsol": -190.4, "LDA": -123.9, "methods_agree_on_the_sign": "yes"}, "the gap, in eV": {"r²SCAN+rVV10": 0.02, "PBEsol": -0.11, "LDA": -0.16, "HSE06": 0.06, "dielectric-dependent hybrid": 0.41, "methods_agree_on_the_sign": "no"}}, "r²SCAN+rVV10_structure": {"cell_A": [[3.968, 3.888, 0.008], [3.994, -3.914, 0.006], [-0.013, -0.002, -8.302]], "fractional_positions": {"Sr": "0.0058 0.0064 0.4899; 0.0037 0.0014 0.0166; 0.5053 0.5039 0.4686; 0.4975 0.5073 0.0361", "Ti": "0.9784 0.4997 0.7746; 0.0036 0.5071 0.2646; 0.5068 0.0083 0.2484", "Y": "0.5028 0.0121 0.7498", "O": "0.9899 0.4907 0.4828; 0.9914 0.5130 0.9977; 0.1541 0.2085 0.7506; 0.4953 0.0126 0.4802; 0.2543 0.2633 0.2418; 0.4914 0.9880 0.0161; 0.3125 0.6580 0.7425; 0.2333 0.7565 0.2527; 0.6711 0.3623 0.7548; 0.8479 0.8106 0.7412; 0.7539 0.2419 0.2412; 0.7343 0.7387 0.2504", "H": "0.4441 0.5324 0.7493"}}, "notes_on_the_results": {"doubts": ["In r²SCAN+rVV10, PBEsol and the LDA the cell is polar, so its permittivity may be a frozen ferroelectric's, and far from that at room temperature."]}, "run_times": ["a search with the learned potential PET-MAD (21 atoms): 118 s on 16 vCPUs (AMD EPYC).", "a search with the learned potential PET-MAD (21 atoms): 170 s on 32 vCPUs (AMD EPYC).", "PBEsol relaxation in VASP, 7 runs (21 atoms): 239 to 382 s each on 16 vCPUs (AMD EPYC, Intel Xeon).", "PBEsol forces on displaced atoms in VASP, 8 runs (21 atoms): 760 to 1,184 s each on 16 vCPUs (AMD EPYC, Intel Xeon).", "r²SCAN+rVV10 relaxation in VASP, 2 runs (21 atoms): 874 to 1,288 s each on 16 vCPUs (AMD EPYC).", "PBEsol permittivity and Born charges by perturbation theory in VASP, 2 runs (21 atoms): 780 to 826 s each on 16 vCPUs (AMD EPYC).", "r²SCAN+rVV10 forces on displaced atoms in VASP, 5 runs (21 atoms): 604 to 945 s each on 16 vCPUs (AMD EPYC, Intel Xeon).", "r²SCAN+rVV10 relaxation under constant forces in VASP, 3 runs (21 atoms): 681 to 1,436 s each on 16 vCPUs (AMD EPYC).", "r²SCAN+rVV10 levels on a fine mesh in VASP (21 atoms): 442 s on 16 vCPUs (AMD EPYC).", "PBEsol relaxation under constant forces in VASP, 2 runs (21 atoms): 248 to 348 s each on 16 vCPUs (AMD EPYC).", "PBEsol levels on a fine mesh in VASP, 2 runs (21 atoms): 177 s each on 16 vCPUs (AMD EPYC, Intel Xeon).", "LDA relaxation in VASP (21 atoms): 270 s on 16 vCPUs (Intel Xeon).", "LDA forces on displaced atoms in VASP, 4 runs (21 atoms): 183 to 1,102 s each on 16 vCPUs (AMD EPYC).", "LDA permittivity and Born charges by perturbation theory in VASP (21 atoms): 795 s on 16 vCPUs (AMD EPYC).", "LDA relaxation under constant forces in VASP, 2 runs (21 atoms): 210 to 329 s each on 16 vCPUs (AMD EPYC).", "LDA levels on a fine mesh in VASP (21 atoms): 231 s on 16 vCPUs (AMD EPYC).", "HSE06 single point in VASP (21 atoms): 366 s on 32 vCPUs (AMD EPYC).", "dielectric-dependent hybrid single point in VASP (21 atoms): 364 s on 32 vCPUs (AMD EPYC)."]}